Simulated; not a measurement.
{"guest": "B", "face": "Al(111)", "about": "B on the face and between the atoms under it. That bears on whether it gathers at the face of a growing film of Al, or is buried in it.", "coverage": "1 B atom in the cell, or 2.0 on each nm²", "method": "Plane-wave PAW DFT in VASP 6.6.1, with its usual datasets at 450 eV. rev-vdW-DF2 made the structures, from the proposals of the learned potential PET-MAD. RPBE, BEEF-vdW and r²SCAN+rVV10 are single points on those, with all lengths scaled to each one's own lattice. The face is an ideal one, in a small cell with no other defect, and energies are electronic unless they say otherwise. The slab is Al42, 11.7 Å thick with its lowest 14 atoms held, in a cell of 0.49 nm² by 25.2 Å. Its k-mesh is 3×3 for structures and 7×7 for energies, which are extrapolated from a Gaussian smearing of 0.2 eV, and have a dipole correction. The slab's runs have no spin, and each state was tested for a magnet from one start in rev-vdW-DF2. Against rev-vdW-DF2's, lengths are +0.6% in RPBE, -0.4% in BEEF-vdW, -1.3% in r²SCAN+rVV10. A depth is measured from the surface that a ball of radius 4 Å traces as it rolls over the film's nuclei. An atom is on the face where that is negative, shallow down to 2.15 Å, and deep from there to 4.3 Å.", "search": "PET-MAD relaxed 75 starts of the atom, on the face and under it, and found 9 minima that leave the other atoms on their sites. DFT relaxed the lowest few of each zone, and also started in up to three shallow holes where PET-MAD has no minimum. A zone's state is the lowest that ended there. Any structure in which whole planes of the film had slid was set aside, even if lower, since these values are for the unfaulted film. PET-MAD then tried 12 bands between near minima, and 48 pushes of the atom. A top is the highest saddle that DFT converged on the lowest route that was found between two states, and was followed down on both sides. A route may begin at any site on the face whose depth is less than −0.8 Å, since moves along the face are taken to be easier. A lower state or route may exist, and a hop this near the face needn't have the bulk's barrier.", "known_errors": ["Our check against measurements, mostly quoted ones, had only lone atoms in pure metals, with no halogen and only two on a lattice site. It added the interstitials' zero-point energies. For the deepest H's energy against the enthalpy of solution in the bulk, in 14 cases (H), rev-vdW-DF2 was off by a mean 0.11 eV (24% of their mean size), and by 21% in the changes between them, which met our mark. The first figure is 42% in RPBE, 52% in BEEF-vdW and 23% in r²SCAN+rVV10. For the face's state against the deepest, beside the enthalpy of segregation, in 15 cases (C, S, Si and H), rev-vdW-DF2 was off by a mean 0.29 eV (23% of their mean size), and by 56% in the changes between them, which missed our mark. The first figure is 25% in RPBE, 25% in BEEF-vdW and 30% in r²SCAN+rVV10. Those on a lattice site were off by 0.70 eV (50%) and 0.75 eV (79%), against measurements that we had marked beforehand as weak.", "For the barriers against measured ones, most of which are of diffusion in the bulk and were set beside the inner hop's, in 15 cases (C, H, N and O), rev-vdW-DF2 was off by a mean 0.24 eV (18% of their mean size), and by 34% in the changes between them, which missed our mark. The first figure is 17% in RPBE, 19% in BEEF-vdW and 19% in r²SCAN+rVV10.", "In random samples, the differences between a case's states and tops moved by a mean 0.01 eV (1% of their mean size) and at most 0.10 eV, in 174 cases, with two more k-points each way in rev-vdW-DF2. Lone atoms' formation energies then moved by a mean 0.01 eV (1% of their mean size) and at most 0.14 eV, in 171 cases. The Bader charges' grid wasn't tested.", "Our DFT code, a second code with its own datasets, differed on the energies between states and tops by a mean 0.02 eV (1% of their mean size) and at most 0.14 eV, in 122 cases, and in r²SCAN+rVV10 by a mean 0.02 eV (1% of their mean size) and at most 0.15 eV, in 122 cases. It didn't repeat the formation energies.", "On lattice sites, a larger slab moved those differences in rev-vdW-DF2 by a mean 0.11 eV (13% of their mean size) and at most 0.53 eV, in 18 cases, and the formation energies by a mean 0.09 eV (5% of their mean size) and at most 0.59 eV, in 20 cases.", "Between the atoms, a larger slab moved those differences in rev-vdW-DF2 by a mean 0.08 eV (4% of their mean size) and at most 0.37 eV, in 9 cases, and the formation energies by a mean 0.05 eV (4% of their mean size) and at most 0.20 eV, in 9 cases.", "With three times the starts, on the same potential, 1 of 119 states and 1 of 15 tops were new or over 0.05 eV lower."], "states": {"on the face": {"formation_energy_eV": {"from": "BH3 less 3/2 H2, in the gas", "rev-vdW-DF2": 0.18, "RPBE": 0.48, "BEEF-vdW": 0.52, "r²SCAN+rVV10": 0.63, "range": "0.45 eV, 99% of their mean size", "signs": "agree"}, "in_rev-vdW-DF2": {"depth_Å": -0.47, "height_over_the_clean_face's_outermost_atoms_Å": -0.02, "nearest_neighbours_Å": {"Al": [2.06, 2.06, 2.09, 2.12, 2.24]}, "bader_charge_e": -2.91, "largest_move_of_a_film_atom_Å": 0.92, "strain_energy_of_the_film_without_its_guests_on_the_structures_mesh_eV": 0.9, "wavenumbers_cm-1": "313 611 690", "it_and_its_neighbours_Å": "B 0.00 0.00 -0.02; Al 2.02 0.39 0.07; Al -1.99 -0.55 0.09; Al -0.64 1.98 -0.03; Al 0.58 -2.04 -0.13; Al -0.14 0.26 -2.24"}}, "shallow": {"formation_energy_eV": {"from": "BH3 less 3/2 H2, in the gas", "rev-vdW-DF2": -0.01, "RPBE": 0.31, "BEEF-vdW": 0.28, "r²SCAN+rVV10": 0.26, "range": "0.32 eV, 149% of their mean size", "signs": "too near zero to tell"}, "energy_over_that_on_the_face_eV": {"rev-vdW-DF2": -0.18, "RPBE": -0.17, "BEEF-vdW": -0.24, "r²SCAN+rVV10": -0.37, "range": "0.20 eV, 83% of their mean size", "signs": "agree"}, "in_rev-vdW-DF2": {"depth_Å": 0.88, "height_over_the_clean_face's_outermost_atoms_Å": -1.17, "nearest_neighbours_Å": {"Al": [2.15, 2.16, 2.16, 2.18, 2.18, 2.18]}, "bader_charge_e": -3.23, "largest_move_of_a_film_atom_Å": 0.17, "strain_energy_of_the_film_without_its_guests_on_the_structures_mesh_eV": 0.36, "wavenumbers_cm-1": "486 504 510", "it_and_its_neighbours_Å": "B 0.00 0.00 -1.17; Al -1.14 -1.30 -2.46; Al -0.55 1.64 -2.46; Al 1.70 -0.34 -2.46; Al -1.72 0.38 0.11; Al 0.53 -1.68 0.11; Al 1.19 1.30 0.11"}}, "deep": {"formation_energy_eV": {"from": "BH3 less 3/2 H2, in the gas", "rev-vdW-DF2": 0.01, "RPBE": 0.33, "BEEF-vdW": 0.3, "r²SCAN+rVV10": 0.28, "range": "0.32 eV, 139% of their mean size", "signs": "too near zero to tell"}, "energy_over_that_on_the_face_eV": {"rev-vdW-DF2": -0.16, "RPBE": -0.16, "BEEF-vdW": -0.22, "r²SCAN+rVV10": -0.35, "range": "0.19 eV, 85% of their mean size", "signs": "agree"}, "in_rev-vdW-DF2": {"depth_Å": 3.5, "height_over_the_clean_face's_outermost_atoms_Å": -3.56, "nearest_neighbours_Å": {"Al": [2.15, 2.15, 2.15, 2.16, 2.16, 2.16]}, "bader_charge_e": -3.25, "largest_move_of_a_film_atom_Å": 0.16, "strain_energy_of_the_film_without_its_guests_on_the_structures_mesh_eV": 0.41, "wavenumbers_cm-1": "517 519 529", "it_and_its_neighbours_Å": "B 0.00 0.00 -3.56; Al 1.16 1.30 -2.29; Al -1.70 0.35 -2.29; Al 0.54 -1.65 -2.29; Al -1.16 -1.31 -4.81; Al 1.72 -0.35 -4.81; Al -0.55 1.66 -4.81"}}}, "barriers": {"from the face to the shallow state": "Unknown, which doesn't show that it's high. On DFT's path whole planes of the film slid sideways.", "from the shallow state to the deep state": "Unknown, which doesn't show that it's high. On DFT's path whole planes of the film slid sideways."}, "doubts": ["Some of these results are doubtful; see the notes after them."], "notes_on_the_results": {"doubts": ["The state on the face has a whole plane of the film shifted sideways by 0.4 Å, so its energy may depend on the slab's size."]}, "run_times": ["rev-vdW-DF2 single points on a crystal at several volumes in VASP (1 atoms): 364 s on 16 vCPUs (AMD EPYC).", "RPBE single points on a crystal at several volumes in VASP (1 atoms): 19 s on 16 vCPUs (AMD EPYC).", "BEEF-vdW single points on a crystal at several volumes in VASP (1 atoms): 347 s on 16 vCPUs (AMD EPYC).", "r²SCAN+rVV10 single points on a crystal at several volumes in VASP (1 atoms): 100 s on 16 vCPUs (AMD EPYC).", "a search with the learned potential PET-MAD, 4 runs (42 to 43 atoms): 15 to 576 s each on 16 vCPUs (AMD EPYC, Intel Xeon).", "rev-vdW-DF2 relaxation of a slab in VASP, with the learned potential PET-MAD choosing the steps, 10 runs (42 to 43 atoms): 170 to 718 s each on 16 vCPUs (AMD EPYC, Intel Xeon).", "rev-vdW-DF2 single point on a slab in VASP, with Bader's charges by critic2, 4 runs (42 to 43 atoms): 240 to 492 s each on 16 vCPUs (AMD EPYC).", "RPBE, BEEF-vdW and r²SCAN+rVV10 single points on a slab in VASP, 4 runs (42 to 43 atoms): 837 to 1,689 s each on 16 vCPUs (AMD EPYC).", "rev-vdW-DF2 test for spin in VASP (42 atoms): 405 s on 16 vCPUs (AMD EPYC).", "rev-vdW-DF2 test for spin, force constants of a guest, and single point without it in VASP, 3 runs (43 atoms): 594 to 674 s each on 16 vCPUs (AMD EPYC, Intel Xeon).", "rev-vdW-DF2 search for a saddle in VASP, with the learned potential PET-MAD choosing the steps, 2 runs (43 atoms): 305 to 358 s each on 16 vCPUs (AMD EPYC).", "rev-vdW-DF2 relaxations from a saddle's two sides in VASP, with the learned potential PET-MAD choosing the steps (43 atoms): 506 s on 16 vCPUs (AMD EPYC).", "rev-vdW-DF2 band between two minima in VASP, with the learned potential PET-MAD choosing the steps (43 atoms): 2,206 s on 32 vCPUs (AMD EPYC).", "rev-vdW-DF2 relaxation of a molecule, and its single points in four functionals, in VASP, 2 runs (2 to 4 atoms): 132 to 462 s each on 16 vCPUs (AMD EPYC)."]}